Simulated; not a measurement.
{"formula": "Zr2NiAu3Al2", "space_group": "P3m1", "property": "plasma frequency and Fermi velocity", "method": {"name": "r²SCAN", "program": "The DFT code and BoltzTraP2 26.3.1", "known_error": "In our tests on 28 metals, its plasma frequencies missed the measured ones by 13% in the median and were mostly too high, most of all in the magnets Fe and FeSn, at 1.7 and 2.6 times the measured."}, "notes": ["BoltzTraP2 interpolated the bands from 192 irreducible k-points. The sums over the Fermi surface are at 300 K, without spin–orbit coupling. The plasma frequency is Drude's, unscreened. All electrons are taken to have one mean free path λ, which isn't calculated. Correlations that make electrons heavier are left out."], "values": {"plasma_frequency_eV": 2.98, "rms_fermi_velocity_1e5_m_per_s": 3.76, "resistivity_times_mean_free_path_1e-16_ohm_m2": 23.0, "lowest_plasma_frequency_eV": 1.77, "highest_plasma_frequency_eV": 3.43, "resistivity_times_mean_free_path_along_best_axis_1e-16_ohm_m2": 18.3, "resistivity_times_mean_free_path_along_worst_axis_1e-16_ohm_m2": 47.5}, "structure": {"cell": {"a": 4.354, "c": 8.516}, "sites": [["Zr", "1a", 0, 0, 0], ["Zr", "1b", "1/3", "2/3", 0.4843], ["Ni", "1a", 0, 0, 0.3167], ["Au", "1a", 0, 0, 0.6401], ["Au", "1b", "1/3", "2/3", 0.1641], ["Au", "1b", "1/3", "2/3", 0.8335], ["Al", "1c", "2/3", "1/3", 0.2726], ["Al", "1c", "2/3", "1/3", 0.7339]], "relaxed_in": "r²SCAN", "starting_structure": "a calculated one from the Open Quantum Materials Database"}, "ground_state": {"method": "r²SCAN", "program": "dft", "energy_above_hull_meV_per_atom": 52, "magnetic_order": "none"}, "notes_on_the_results": {"notes": ["The plasma frequency is 3.43 eV in the ab plane and 1.77 along c, with a root mean square of 2.98. On their own k-mesh, these sums have 0.42 states per eV and atom at the Fermi level.", "The resistivity times λ is 18.3 × 10⁻¹⁶ Ω m² in the ab plane and 47.5 along c, with a harmonic mean of 23.0."]}, "run_times": {"this_property": ["r²SCAN single point with band energies (8 atoms, 405 k-points, bands at 69 k-points): 26 s on 4 vCPUs (AMD EPYC).", "r²SCAN single point with band energies, 2 runs (8 atoms, 405 k-points): 12 s (bands at 192 k-points) and 19 s (bands at 320 k-points) on 16 vCPUs (AMD EPYC).", "BoltzTraP2, band interpolation and Boltzmann transport, 2 runs (8 atoms, 6 bands): 4 s (69 irreducible k-points) and 5 s (192 irreducible k-points) on 4 vCPUs (AMD EPYC).", "Together these used 11 vCPU-minutes."]}}